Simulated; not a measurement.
{"title": "Ni dissolved in TiSi", "series": ["Guests in TiSi, between the sites", "Guests in TiSi, on the Si site", "Guests in TiSi, on the Ti site", "Ni in silicides, between the sites", "Ni in silicides, on a metal's site", "Ni in silicides, on a non-metal's site"], "method": "Plane-wave PAW DFT in our DFT code, in a neutral periodic cell of the ideal crystal, of fixed size, at 0 K, with no zero-point energy or spin–orbit coupling. The learned potential PET-MAD-S 1.6 proposed starting structures, and gives none of the values. r²SCAN relaxed them with quicker settings: a 2×2×2 k-mesh, a smearing of 0.2 eV, coarser grids, larger cores for a host's late metals, and plane waves that fade out around 390 eV. r²SCAN's energies are single points at those structures, on a 6×6×5 mesh (interpolated from a coarser one) with that cutoff at 510 eV and a search for lower electronic and magnetic states, and are extrapolated from a smearing of 0.1 eV to none. PBEsol, RPBE and optB86b-vdW gave single points on the coarse mesh, with spin only where r²SCAN has moments and with those structures stretched to each one's own lattice, and take r²SCAN's correction for the mesh.", "definitions": "A solution energy is that of putting one guest atom in the crystal, and is positive where that costs energy. The guest comes from face-centred cubic Ni, whose atoms' moments, in μB, are 0.7 in r²SCAN, 0.6 in PBEsol, 0.7 in RPBE and 0.6 in optB86b-vdW. A removed host atom goes to a reservoir at either of two limits. Each is where the host meets that pure element (hexagonal close-packed Ti; diamond-cubic Si) or, if that comes first, where the other element's vacancies cost nothing. Each method has its own limits, which are named as in r²SCAN. These are outer bounds, which ignore antisites, the host's other compounds and any that the guest would form. A relaxation volume is by how much the defect would swell the crystal at a fixed shape (which the bulk modulus also assumes), from the cell's pressure. The strain energy is roughly what that swelling would take off the solution energy, and hasn't been taken off. A route's highest saddle includes the making of any vacancy, and so is its activation energy in equilibrium, along its easiest direction. Routes and sites that aren't listed aren't compared, and may be lower.", "known_errors": "These solution energies haven't been checked against measurements. Interstitials' barriers in compounds haven't been checked against measurements. In compounds, activation energies were on average 51% off the measured ones, and 9 of 10 were too high. That misses our mark for the values. In tests, a final mesh 1.6 times as dense moved 9 solution energies by 0.03 eV on average (0.9% of their size, and 0.06 eV at most). Cells of twice the size moved 15 solution energies by 0.05 eV on average (1.4% of their size, and 0.19 eV at most). VASP in our DFT code's place moved 9 solution energies by 0.01 eV on average (0.3% of their size, and 0.03 eV at most).", "doubts": ["Some of these results are doubtful; see the notes after them."], "host": {"name": "TiSi", "structure": "FeB type", "space_group": "Pnma (62)", "r²SCAN lattice constants, Å": [6.507, 3.631, 4.99], "r²SCAN bulk modulus, GPa": 155, "supercell": "96 sites, at least 11.91 Å from their images", "formation energy, eV per atom": {"r²SCAN": -0.8, "PBEsol": -0.85, "RPBE": -0.74, "optB86b-vdW": -0.77}, "r²SCAN mean Bader charges, e": {"Ti": 1.26, "Si": -1.26}, "r²SCAN chemical potentials, in eV from the pure elements'": {"Ti-rich": {"Ti": 0.0, "Si": -1.61}, "Si-rich": {"Ti": -1.61, "Si": 0.0}}}, "sites": {"on the Ti site": {"solution energy, eV": {"against pure Ti": {"r²SCAN": 2.49, "PBEsol": 2.29, "RPBE": 2.13, "optB86b-vdW": 2.26}, "Ti-rich": {"r²SCAN": 2.49, "PBEsol": 2.29, "RPBE": 2.13, "optB86b-vdW": 2.26}, "Si-rich": {"r²SCAN": 0.88, "PBEsol": 0.58, "RPBE": 0.65, "optB86b-vdW": 0.71}}, "agreement": "r²SCAN, PBEsol, RPBE and optB86b-vdW put its value against pure Ti from 2.13 to 2.49 eV, a spread of 14% of r²SCAN's value.", "in r²SCAN": {"guest's nearest atoms' distances, Å": {"Si": [2.42, 2.44, 2.44, 2.58, 2.59, 2.6, 2.88], "Ti": [3.11, 3.12]}, "guest's Bader charge, e": -0.1, "guest's Bader volume, Å³": 13.1, "guest's moment, μB": 0.0, "relaxation volume, Å³": -3.4, "those distances in the perfect crystal, Å": {"Si": [2.56, 2.57, 2.57, 2.57, 2.57, 2.72, 2.76], "Ti": [3.19, 3.19, 3.23, 3.23, 3.23, 3.23]}, "guest's distance from the site, Å": 0.18, "largest move of a host atom, Å": 0.11, "strain energy of the fixed cell, eV": 0.0, "atoms around the guest (x y z from it, Å)": "Si -0.94 0.01 -2.22; Si 1.64 -1.79 0.21; Si 1.64 1.80 0.21; Si 2.26 0.01 -1.24; Si -1.46 -1.76 1.22; Si -1.46 1.78 1.22; Si -0.94 0.01 2.72; Ti 0.86 -1.83 -2.37; Ti 0.86 1.85 -2.37; Ti -2.41 -1.80 -1.14; Ti -2.41 1.82 -1.14; Ti 0.86 -1.81 2.64; Ti 0.86 1.83 2.64; Ti 3.14 0.01 1.36"}}, "on the Si site": {"solution energy, eV": {"against pure Si": {"r²SCAN": 0.88, "PBEsol": 0.98, "RPBE": 0.72, "optB86b-vdW": 0.82}, "Ti-rich": {"r²SCAN": -0.73, "PBEsol": -0.73, "RPBE": -0.76, "optB86b-vdW": -0.73}, "Si-rich": {"r²SCAN": 0.88, "PBEsol": 0.98, "RPBE": 0.72, "optB86b-vdW": 0.82}}, "agreement": "r²SCAN, PBEsol, RPBE and optB86b-vdW put its value against pure Si from 0.72 to 0.98 eV, a spread of 30% of r²SCAN's value.", "in r²SCAN": {"guest's nearest atoms' distances, Å": {"Si": [2.26, 2.27], "Ti": [2.54, 2.54, 2.59, 2.6, 2.6, 2.69, 2.72]}, "guest's Bader charge, e": -1.39, "guest's Bader volume, Å³": 17.0, "guest's moment, μB": 0.0, "relaxation volume, Å³": -0.1, "those distances in the perfect crystal, Å": {"Si": [2.39, 2.39], "Ti": [2.56, 2.57, 2.57, 2.57, 2.57, 2.72, 2.76]}, "guest's distance from the site, Å": 0.1, "largest move of a host atom, Å": 0.07, "strain energy of the fixed cell, eV": 0.0, "atoms around the guest (x y z from it, Å)": "Si -0.46 1.76 1.34; Si -0.46 -1.76 1.34; Ti -1.34 1.81 -1.19; Ti -1.34 -1.81 -1.19; Ti 0.92 0.00 -2.42; Ti 1.89 1.79 0.03; Ti 1.89 -1.79 0.03; Ti -2.35 0.00 1.32; Ti 0.95 0.00 2.55; Si -3.15 0.00 -1.10"}}, "added, as an interstitial": {"solution energy, eV": {"r²SCAN": 1.42, "PBEsol": 1.33, "RPBE": 1.37, "optB86b-vdW": 1.35}, "agreement": "r²SCAN, PBEsol, RPBE and optB86b-vdW put it from 1.33 to 1.42 eV, a spread of 6% of r²SCAN's value.", "in r²SCAN": {"form": "The guest lies off the sites, 2.0 Å from the nearest.", "guest's nearest atoms' distances, Å": {"Ti": [2.26, 2.29, 2.29, 2.3], "Si": [2.3, 2.36, 2.38, 2.38]}, "guest's Bader charge, e": -1.02, "guest's Bader volume, Å³": 12.6, "guest's moment, μB": 0.0, "relaxation volume, Å³": 13.5, "atoms around the guest (x y z from it, Å)": "Ti -2.22 0.00 0.45; Ti 0.40 -2.02 -1.00; Ti 0.40 2.02 -1.00; Ti 1.49 0.00 1.75; Si -1.11 0.00 -2.01; Si 2.15 0.00 -0.98; Si -0.50 1.80 1.47; Si -0.50 -1.80 1.47; Si -1.10 0.00 2.98; Si 2.76 1.85 0.45; Si 2.76 -1.85 0.45", "strain energy of the fixed cell, eV": 0.06}}}, "compared": {"Ti-rich": {"lowest of these sites": {"r²SCAN": "Si site", "PBEsol": "Si site", "RPBE": "Si site", "optB86b-vdW": "Si site"}, "each route's highest saddle over the guest on its lowest site, eV": {"as an interstitial": {"r²SCAN": 4.22, "PBEsol": 4.11, "RPBE": 4.07, "optB86b-vdW": 4.03}, "by Ti vacancies": {"r²SCAN": 9.49, "PBEsol": 9.33, "RPBE": 8.66, "optB86b-vdW": 9.02}, "by Si vacancies": {"r²SCAN": 3.98, "PBEsol": 3.97, "RPBE": 3.63, "optB86b-vdW": 3.83}}, "lowest of these routes": {"r²SCAN": "by Si vacancies", "PBEsol": "by Si vacancies", "RPBE": "by Si vacancies", "optB86b-vdW": "by Si vacancies"}}, "Si-rich": {"lowest of these sites": {"r²SCAN": "Si site", "PBEsol": "Ti site", "RPBE": "Ti site", "optB86b-vdW": "Ti site"}, "each route's highest saddle over the guest on its lowest site, eV": {"as an interstitial": {"r²SCAN": 2.61, "PBEsol": 2.8, "RPBE": 2.66, "optB86b-vdW": 2.6}, "by Ti vacancies": {"r²SCAN": 4.66, "PBEsol": 4.6, "RPBE": 4.29, "optB86b-vdW": 4.49}, "by Si vacancies": {"r²SCAN": 5.59, "PBEsol": 6.07, "RPBE": 5.18, "optB86b-vdW": 5.49}}, "lowest of these routes": {"r²SCAN": "as an interstitial", "PBEsol": "as an interstitial", "RPBE": "as an interstitial", "optB86b-vdW": "as an interstitial"}}}, "notes_on_the_results": {"doubts": ["The route by Si vacancies has doubts, which its own record lists."]}, "run_times": ["r²SCAN relaxation of the perfect supercell, in our DFT code (96 atoms): 67 s on 16 vCPUs (AMD EPYC).", "r²SCAN single points at the full cutoff, on the fine mesh with a search for lower electronic states, and on the coarse mesh, in our DFT code, 6 runs (96 to 97 atoms): 26 to 38 s each on one H100.", "single points in PBEsol, RPBE, optB86b-vdW, in our DFT code, 4 runs (96 to 97 atoms): 10 to 17 s each on one H100.", "relaxations of a reference crystal or molecule in each functional, in our DFT code, 8 runs (1 to 8 atoms): 6 to 78 s each on 8 vCPUs (AMD EPYC).", "a search for single sites' forms with the learned potential PET-MAD-S 1.6, which only proposes structures, 2 runs (96 atoms): 75 to 93 s each on 4 vCPUs (AMD EPYC, Intel Xeon).", "r²SCAN relaxations of one site, in our DFT code, 2 runs (96 atoms): 172 to 184 s each on 8 vCPUs (AMD EPYC 9755).", "a search for forms and paths with the learned potential PET-MAD-S 1.6, which only proposes structures (97 atoms): 460 s on 8 vCPUs (Intel Xeon).", "a stretch of the search for the lowest path, which is many r²SCAN relaxations and elastic bands, in our DFT code (97 atoms): 168 s on one H100."]}